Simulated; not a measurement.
{"formula": "Li6CoFe(CO3)2(PO4)2", "space_group": "Pm", "property": "orbital make-up of the electronic states", "method": {"name": "r²SCAN+U (U = 2.3 eV on Co and 2.5 eV on Fe), with Löwdin's projections of the states", "program": "our DFT code", "known_error": "In our tests on eleven compounds of Cr to Ni, VASP's U, which acts on other orbitals than our DFT code's, gave the d states 1 to 9 points more of the valence edge, in one made the lowest empty state another band's, and moved the d states' centre up by up to 0.4 eV and the anion's p down by up to 0.6 in the five where those were compared, while another choice of orbitals often changes a share by 10 to 60% of itself."}, "notes": ["Our DFT code projects the states on free atoms' orbitals, made orthogonal by Löwdin's method, and our own script averages over energy, so counts and shares are approximate.", "A shell's centre is the mean energy of the middle 80% of its filled states, over all its element's atoms, and its marks are the means around their 10% and 90% points. Its count includes its share of the bonds, so a formally empty shell has one too.", "What a shell has below the lowest energy that is counted, as in the 2s bands of N, O and F, is left out, so its count can be short.", "Energies are from the valence-band top, and states are counted down to −12 eV. A shell may have gaps between its marks, so its centre is a mean and needn't be a level. Weight in a distant band can pull a mark far out, and the centre too.", "The U lowers the filled states of the shell that it acts on and raises the empty ones, so these figures depend on its size.", "The shares of the highest filled and the lowest empty state are means over any states that are degenerate with them. Those within 0.3 eV can differ, since a flatter band nearby can outweigh that state.", "The rest of the states lies in shells that aren't named, such as most elements' outer s, or in no orbital, as between the atoms. Most metals' empty p shells aren't projected on, so their neighbours' counts and shares take in part of that weight.", "The remaining notes are on the crystal's structure and ground state.", "In our tests on oxides, the gap in r²SCAN with a U missed measured ones by 0.5 eV on average, and was about as often too wide as too narrow.", "r²SCAN+U can choose the wrong magnetic order, or give one to a crystal that really has none."], "caution": "The crystal's structure or ground state is in some doubt; see the notes after the results.", "values": {"filled_shells": {"Co 3d": {"electrons_per_atom": 7.2, "centre_eV": -3.37, "lower_mark_eV": -6.3, "upper_mark_eV": -1.3}, "Fe 3d": {"electrons_per_atom": 6.2, "centre_eV": -3.2, "lower_mark_eV": -6.3, "upper_mark_eV": -0.3}, "C 2p": {"electrons_per_atom": 1.4, "centre_eV": -7.46, "lower_mark_eV": -8.0, "upper_mark_eV": -6.5}, "P 3p": {"electrons_per_atom": 1.1, "centre_eV": -6.97, "lower_mark_eV": -8.0, "upper_mark_eV": -4.6}, "O 2p": {"electrons_per_atom": 5.0, "centre_eV": -4.71, "lower_mark_eV": -8.3, "upper_mark_eV": -2.3}}, "shares_within_0.3_eV_of_the_valence_band_top_percent": {"Fe 3d": 93, "O 2p": 5, "the rest": 2}, "shares_within_0.3_eV_of_the_conduction_band_bottom_percent": {"Co 3d": 94, "O 2p": 3, "the rest": 2}, "shares_of_the_highest_filled_state_percent": {"Fe 3d": 92, "O 2p": 6, "the rest": 2}, "shares_of_the_lowest_empty_state_percent": {"Co 3d": 94, "O 2p": 3, "the rest": 2}}, "structure": {"cell": {"a": 4.942, "b": 6.345, "c": 8.45, "beta": 96.78}, "sites": [["Li", "1a", 0, 0, 0], ["Li", "1b", 0.3967, 0.5, 0.2072], ["Li", "2c", 0.4693, 0.2377, 0.8309], ["Li", "2c", 0.9312, 0.2672, 0.3762], ["Co", "1a", 0.4147, 0, 0.4336], ["Fe", "1b", 0.9855, 0.5, 0.7718], ["C", "1a", 0.5307, 0, 0.1437], ["C", "1b", 0.8637, 0.5, 0.0663], ["P", "1a", 0.9333, 0, 0.6932], ["P", "1b", 0.4657, 0.5, 0.5112], ["O", "1a", 0.0384, 0, 0.5313], ["O", "1a", 0.2809, 0, 0.1689], ["O", "1a", 0.6026, 0, 0.0025], ["O", "1a", 0.618, 0, 0.6705], ["O", "1a", 0.7124, 0, 0.268], ["O", "1b", 0.1133, 0.5, 0.0407], ["O", "1b", 0.3678, 0.5, 0.6753], ["O", "1b", 0.6794, 0.5, 0.9434], ["O", "1b", 0.7814, 0.5, 0.5311], ["O", "1b", 0.7941, 0.5, 0.208], ["O", "2c", 0.0403, 0.1881, 0.7996], ["O", "2c", 0.356, 0.3117, 0.4062]], "relaxed_in": "r²SCAN+U (U = 2.3 eV on Co and 2.5 eV on Fe)", "starting_structure": "a calculated one from the Alexandria database"}, "ground_state": {"method": "r²SCAN+U", "program": "our DFT code", "energy_above_hull_meV_per_atom": 52, "magnetic_order": "antiferromagnetic"}, "notes_on_the_results": {"notes": ["The remaining notes are on the crystal's structure and ground state.", "The electrons with a U may settle in several states, and this is the lowest that a search found in this cell."]}, "run_times": {"this_property": ["Our DFT code, r²SCAN+U single point with density of states (52 atoms, 45 k-points, 432-point k-mesh for the density of states, spin-polarised): 22 min on 16 vCPUs (Intel Xeon)."]}}